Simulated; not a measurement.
{"film": "amorphous In–Zn oxide (In:Zn = 1:3)", "defect": "two H in an oxygen vacancy", "method": "Plane-wave PAW DFT in VASP 6.6.1, with the potentials In_d, Ga_d_GW, Zn, O and H, at 450 eV, in a periodic amorphous cell of about 72 metal atoms, made self-consistent at the one k-point (¼, ¼, ¼). Each run begins with a rough one in PBEsol, which in a charged cell gives a BRMIX warning, as it starts from neutral atoms. Every run is a single point at a structure that r²SCAN relaxed in our DFT code, in a cell that a learned potential had quenched. A defect's structure is a minimum from a search about one site. It needn't be the lowest there, nor its charge the stable one. The cell has one defect for about 100 O, and a uniform background cancels any charge. Its O are matched to the perfect film's by the least movement, which also names any vacant site, and a distance from the defect is from the nearest of that site and its H. r²SCAN and LAK are meta-GGAs, and HSE06 is a screened hybrid. A hyperfine coupling, as ESR or ENDOR sees it, is between the cell's one unpaired electron and a nucleus, with the atoms at rest, scalar relativity and no spin–orbit coupling. It has an isotropic (Fermi contact) part and a dipolar one, and its principal values include both. The core's polarisation is included for O, and left out for the metals. The nuclear g-factors are 5.586 for ¹H, −0.758 for ¹⁷O, 1.231 for ¹¹⁵In, 1.344 for ⁶⁹Ga and 0.350 for ⁶⁷Zn, from PySCF's table. An atom's spin is that within its own sphere, so the atoms' spins add up to less than one, and H's small sphere holds only about 37% of a neutral H atom's. The spread is the share of the atoms over which the spin lies, by the participation ratio of their spins' sizes. The pattern's standard deviation is that in field of all the ESR lines together, resolved splittings included, from the couplings of all the cell's In, Ga and H, taken as those isotopes, over all directions, at a g of 2 and in a much greater field. It isn't one line's width, and where one nucleus gives most of it, ESR may see separate lines. In, Ga and Zn count as bonded to O within 2.65, 2.35 and 2.5 Å, and to H within 2.45, 2.2 and 2.25, and H to O within 1.3.", "film's_making": "The film is modelled by 7 cubic, periodic and stoichiometric cells of 153 atoms, with no surface and no hydrogen of their own. A learned potential cooled each from a melt, at 30 K/ps from 1,900 to 700 K, at no pressure. Most compositions were cooled more slowly, but those like this one then tend to crystallise. 3 more of this film's cells were dropped for beginning to crystallise. r²SCAN relaxed the cells to zero pressure, though a cube keeps a shear stress of about 1 GPa, and aged them: it put a vacancy (neutral, and +2) or a proton at each O, or a hydride beside each metal atom, relaxed, undid that and relaxed again, and kept any form that was over 0.04 eV lower with no O–O or metal–metal bond. A wider search can still find lower ones. A sputtered or ALD film isn't made so, and its structure may differ.", "known_errors": "Such a form is almost never the stable one, and many sites have none. Of about 2,100, 99% lay over the mean of the two neighbouring charges in HSE06, and a neutral H atom by 1.7 to 3.2 eV. In eight small radicals in r²SCAN, each element's largest principal values were on average within 3% of those of PySCF with all electrons. In another, whose spin lies in a p orbital of O, r²SCAN's isotropic part there was 50% too large, and HSE06's 4%. At a Zn with spin in its d shell, the core's term that is left out can exceed the isotropic coupling. In six defects' cells in r²SCAN, four k-points moved the largest isotropic coupling by at most 3%, though in three the gap closed, so a larger cell, which wasn't tried, might not hold the electron so. LAK's and HSE06's values are at r²SCAN's structure, and would differ at their own. No second code has repeated a film.", "lab_check": "Against the largest principal values at ten nuclei, of interstitial Zn in ZnSe, H in CaF₂, muonium in MgO and the radicals ZnH, GaO and InO, HSE06's median miss was 5%, with eight within 30%, which passes our bars of 15% and three quarters. r²SCAN's was 5%, and LAK's 6%. But the only Ga and In among them, in GaO and InO, were 46 and 68% too small in HSE06, 30 and 44% in r²SCAN, and 10 and 12% in LAK. We found no measured coupling of a vacancy, or in a film.", "series": "Hyperfine couplings: pairs of H in oxygen vacancies in amorphous In–Zn oxide (In:Zn = 1:3)", "cell": {"name": "cell 2, site 141", "atoms_with_no_defect": "In18 Zn54 O81", "side_Å": 12.27, "film's_density_g/cm³": 6.03}, "charge": "+1", "hydrogen_is": "two H on metals", "metals_about_the_vacant_site_in_the_perfect_film": "InZn3", "atoms_within_4_Å_of_the_defect_or_described_below,_by_their_numbers_in_this_cell,_xyz_in_Å": "the vacant site: 0.14 -0.61 0.28; H 152: 0.00 0.00 0.00; H 153: -0.46 -1.87 0.46; Zn 56: 0.31 1.37 0.82; Zn 18: 0.70 -2.35 1.57; Zn 32: -1.73 -0.64 0.20; In 6: 1.58 -0.52 -1.59; O 143: -2.14 -0.70 2.17; O 136: 2.73 -1.20 -0.01; O 86: 1.34 -3.89 0.58; O 76: -0.52 -3.48 2.64; O 150: -2.93 -1.96 -0.68; Zn 34: 0.66 -3.71 -1.22; O 91: -2.51 0.85 -0.78; O 121: -1.32 -4.11 -0.94; O 137: 0.00 2.87 -0.34; O 120: 0.41 0.84 -2.78; O 90: 0.38 -2.18 -2.36; Zn 61: 2.79 -0.28 1.70; Zn 21: -0.53 -4.84 1.19; O 128: 2.13 1.55 1.60; Zn 33: -3.00 -3.77 0.32; O 142: 1.90 -1.59 2.86; O 133: -0.57 2.23 2.33; In 15: -1.85 -2.50 -2.44; O 77: 2.69 1.45 -1.29; Zn 67: -2.23 -2.60 3.19; Zn 57: -1.56 1.00 -2.79; Zn 31: -1.99 2.70 -0.43; In 5: 1.14 2.71 -2.09; Zn 30: -1.44 0.67 3.32; O 145: -3.89 -2.76 1.92", "about_this_form": ["This form is a minimum in r²SCAN, but not in HSE06. Relaxing it in HSE06 in our DFT code led to another structure, with a move of 1.6 Å and a formation energy about 0.4 eV lower. All values here, HSE06's included, are at r²SCAN's structure."], "electrons": "one fewer than O²⁻, OH⁻, H⁻ and H₂ need, as with a neutral H atom or a hole on O", "energy_over_the_mean_of_the_two_neighbouring_charges'_forms_in_HSE06_in_dft,_which_is_positive_if_this_form_is_never_the_stable_one_eV": 2.25, "spin's_spread": {"r²SCAN": 0.108, "LAK": 0.112, "HSE06": 0.075}, "atom_with_the_most_spin_in_its_sphere": {"r²SCAN": "H 153", "LAK": "H 153", "HSE06": "H 153"}, "nuclei,_which_are_any_H_and_the_atoms_with_the_most_spin_or_contact_density": [{"nucleus": "¹H of atom 153", "neighbours_(and_how_many_O_each_metal_has)": "Zn at 1.68 Å (3 O), Zn at 1.78 Å (3 O); nearest O at 2.66 and 2.71 Å; H at 1.98 Å", "spin_in_s,_p_and_d": {"r²SCAN": "0.120 0.000 0.000", "LAK": "0.116 0.000 0.000", "HSE06": "0.166 0.000 0.000"}, "isotropic_coupling_MHz": {"r²SCAN": 465, "LAK": 446, "HSE06": 631}, "principal_values_MHz": {"r²SCAN": [464, 464, 468], "LAK": [445, 446, 449], "HSE06": [628, 630, 634]}}, {"nucleus": "¹H of atom 152", "neighbours_(and_how_many_O_each_metal_has)": "Zn at 1.63 Å (3 O), Zn at 1.86 Å (3 O), In at 2.30 Å (5 O); nearest O at 2.76 and 2.89 Å; H at 1.98 Å", "spin_in_s,_p_and_d": {"r²SCAN": "0.051 0.001 0.000", "LAK": "0.050 0.001 0.000", "HSE06": "0.066 0.001 0.000"}, "isotropic_coupling_MHz": {"r²SCAN": 202, "LAK": 194, "HSE06": 253}, "principal_values_MHz": {"r²SCAN": [200, 201, 205], "LAK": [192, 193, 196], "HSE06": [250, 251, 257]}}, {"nucleus": "¹⁷O of atom 86", "neighbours_(and_how_many_O_each_metal_has)": "Zn at 1.94 Å (3 O), Zn at 1.94 Å (4 O), Zn at 2.01 Å (5 O), Zn at 2.18 Å (5 O)", "from_the_defect_Å": 2.71, "in_the_perfect_film": "Zn at 1.93 Å (4 O), Zn at 1.98 Å (4 O), Zn at 2.00 Å (5 O), Zn at 2.18 Å (5 O)", "moved_from_there_Å": 0.18, "spin_in_s,_p_and_d": {"r²SCAN": "0.001 0.064 0.000", "LAK": "0.001 0.065 0.000", "HSE06": "0.001 0.076 0.000"}, "isotropic_coupling_MHz": {"r²SCAN": -8.0, "HSE06": -5.4}, "principal_values_MHz": {"r²SCAN": [4.1, 4.4, -32.4], "LAK": [0.4, 0.7, -33.7], "HSE06": [9.0, 9.2, -34.4]}}, {"nucleus": "⁶⁷Zn of atom 18", "neighbours": "O at 1.92, 1.94 and 1.98 Å; H at 1.68 Å; nearest metal Zn at 2.80 Å", "from_the_defect_Å": 1.68, "in_the_perfect_film": "O at 1.97, 1.98, 2.00 and 2.01 Å; nearest metal Zn at 2.87 Å", "moved_from_there_Å": 0.25, "spin_in_s,_p_and_d": {"r²SCAN": "0.000 0.018 0.044", "LAK": "-0.001 0.017 0.045", "HSE06": "-0.001 0.024 0.044"}, "isotropic_coupling_MHz": {"r²SCAN": -3.8, "LAK": -4.9, "HSE06": -7.6}, "principal_values_MHz": {"r²SCAN": [-11.2, 12.3, -12.6], "LAK": [11.3, -12.2, -13.8], "HSE06": [11.4, -16.5, -17.6]}}, {"nucleus": "¹⁷O of atom 76", "neighbours_(and_how_many_O_each_metal_has)": "Zn at 1.98 Å (3 O), Zn at 1.99 Å (5 O), Zn at 2.00 Å (5 O), Zn at 2.01 Å (4 O)", "from_the_defect_Å": 2.72, "in_the_perfect_film": "Zn at 1.98 Å (5 O), Zn at 2.00 Å (5 O), Zn at 2.00 Å (4 O), Zn at 2.01 Å (4 O)", "moved_from_there_Å": 0.16, "spin_in_s,_p_and_d": {"r²SCAN": "0.001 0.061 0.000", "LAK": "0.002 0.063 0.000", "HSE06": "0.002 0.061 0.000"}, "isotropic_coupling_MHz": {"r²SCAN": -10.4, "HSE06": -9.0}, "principal_values_MHz": {"r²SCAN": [1.2, 1.3, -33.6], "LAK": [-1.7, -1.9, -35.4], "HSE06": [2.7, 2.9, -32.6]}}, {"nucleus": "⁶⁷Zn of atom 32", "neighbours": "O at 1.95, 1.98 and 2.01 Å; H at 1.78 and 1.86 Å; nearest metal Zn at 2.94 Å", "from_the_defect_Å": 1.78, "in_the_perfect_film": "O at 1.94, 1.96, 1.98 and 2.02 Å; nearest metal Zn at 2.92 Å", "moved_from_there_Å": 0.1, "spin_in_s,_p_and_d": {"r²SCAN": "-0.007 -0.007 0.063", "LAK": "-0.007 -0.008 0.065", "HSE06": "-0.010 -0.008 0.061"}, "isotropic_coupling_MHz": {"r²SCAN": -31.0, "LAK": -28.6, "HSE06": -41.8}, "principal_values_MHz": {"r²SCAN": [-19.4, -30.6, -43.1], "LAK": [-16.6, -28.0, -41.0], "HSE06": [-29.7, -42.1, -53.6]}}, {"nucleus": "⁶⁷Zn of atom 56", "neighbours": "O at 1.92, 1.95 and 1.98 Å; H at 1.63 Å; nearest metal Zn at 2.82 Å", "from_the_defect_Å": 1.63, "in_the_perfect_film": "O at 1.95, 1.95, 2.00 and 2.02 Å; nearest metal Zn at 2.90 Å", "moved_from_there_Å": 0.16, "spin_in_s,_p_and_d": {"r²SCAN": "0.006 0.018 0.020", "LAK": "0.006 0.017 0.021", "HSE06": "0.008 0.022 0.017"}, "isotropic_coupling_MHz": {"r²SCAN": 27.4, "LAK": 24.8, "HSE06": 32.1}, "principal_values_MHz": {"r²SCAN": [20.4, 24.4, 37.5], "LAK": [17.8, 21.9, 34.6], "HSE06": [24.9, 27.8, 43.6]}}, {"nucleus": "¹¹⁵In of atom 6", "neighbours": "O at 2.07, 2.14, 2.15, 2.18 and 2.28 Å; H at 2.30 Å; nearest metal Zn at 2.97 Å", "from_the_defect_Å": 2.3, "in_the_perfect_film": "O at 2.10, 2.19, 2.20, 2.22, 2.23 and 2.31 Å; nearest metal Zn at 3.00 Å", "moved_from_there_Å": 0.14, "spin_in_s,_p_and_d": {"r²SCAN": "-0.001 0.000 0.003", "LAK": "-0.001 0.000 0.002", "HSE06": "-0.001 0.000 0.003"}, "isotropic_coupling_MHz": {"r²SCAN": -22.9, "LAK": -22.2, "HSE06": -32.9}, "principal_values_MHz": {"r²SCAN": [-18.0, -24.9, -25.8], "LAK": [-17.4, -24.3, -25.0], "HSE06": [-27.3, -35.4, -36.0]}}], "ESR_pattern's_standard_deviation_mT": {"whole": {"r²SCAN": 9.7, "LAK": 9.5, "HSE06": 12.8}, "without_the_nucleus_that_adds_most": {"r²SCAN": 5.1, "LAK": 5.2, "HSE06": 6.1}}, "run_times": ["r²SCAN single point with spin, and hyperfine couplings, in VASP (154 atoms): 1,821 s on 16 vCPUs (AMD EPYC).", "LAK single point with spin, and hyperfine couplings, in VASP (154 atoms): 2,157 s on 16 vCPUs (AMD EPYC).", "HSE06 single point with spin, and hyperfine couplings, in VASP (154 atoms): 3,012 s on 32 vCPUs (AMD EPYC)."]}